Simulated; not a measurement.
{"title": "First ligand exchange, on GaAs(110), with one OH on each top Ga and one H on each top As: HfCl₄ binds at O–H and loses Cl as HCl", "sort": "first ligand exchange", "process": "Steps of this sort occur in a precursor's half-cycle of atomic layer deposition. These molecules and this surface are one of many combinations that were calculated for comparison, and need not be a working process.", "equation": "O–H* + HfCl₄ → O–HfCl₃* + HCl", "notation": "A star marks what is bound to the surface.", "surface": "GaAs(110), with one OH on each top Ga and one H on each top As", "molecules": ["HfCl₄, hafnium tetrachloride", "HCl, hydrogen chloride"], "series": [{"series": "on several surfaces: HfCl₄ binds at X–H and loses Cl as HCl", "what_changes": "the surface", "here": "GaAs(110), with one OH on each top Ga and one H on each top As"}, {"series": "on GaAs(110), with one OH on each top Ga and one H on each top As: MCl₄ binds at O–H and loses Cl as HCl", "what_changes": "the central atom M", "here": "Hf"}, {"series": "on GaAs(110), with one OH on each top Ga and one H on each top As: HfL₄ binds at O–H and loses L as HL", "what_changes": "the ligand L", "here": "Cl"}], "method": {"slab": "The slab was cut from the bulk crystal, with 5 atomic layers and the same ending on its back. That and the lowest 2 atomic layers are held. The best arrangements from annealing with the learned potential PET-MAD-S were at most 0.01 eV lower in DFT. The cell has r²SCAN+rVV10's own lattice constants. For this record DFT relaxed all but the 42 held atoms of the slab's 96 (Ga₃₀As₃₀H₂₄O₁₂), in a periodic cell of 11.98 by 11.30 Å at 90° (1.35 nm²) that is 27.5 Å high.", "dft": "Plane-wave PAW DFT in our DFT code, with a cutoff of 540 eV (around which the plane waves fade out), a 2×2 mesh of k-points shifted from Γ by 0.5 and 0.5 of a step, Gaussian smearing of 0.01 eV and a dipole correction. Each gas is one molecule in a box, at the same cutoff. Structures were converged on r²SCAN+rVV10's own forces, to 0.03 eV/Å unless a doubt says otherwise, by our optimiser, in which a learned potential only chooses the next point. Each energy is then a single point with a search for lower electronic states, magnetic ones included. The values in HSE06-D3(BJ), rev-vdW-DF2, RPBE and ωB97M-V are such single points on r²SCAN+rVV10's structures, and not those methods' own minima or saddles. RPBE has no dispersion term, so can put a state that dispersion binds, as it does a large adsorbed molecule, far too high.", "search": "Paths were searched with the potential PET-MAD (PET-MAD-S 1.6, learned from r²SCAN without spin), with D3(BJ) added. From 4 choices of reacting atoms it relaxed 224 poses with the bonds half made, tried to climb from 35 of them to saddles, and drove the bonds from 20 other starts, and found 12 paths, repeats included. The choices were of these sorts: at an OH bonded to one Ga, with that group's own hydrogen; at an OH bonded to one Ga, with that group's own hydrogen, from a start that also touches an OH bonded to one Ga. A second learned potential made 175 further searches for saddles and relaxed 200 poses of the adsorbed gas. The path that is given began as the second potential's proposal. 3 of the lowest paths were then tried in DFT. The record gives one that runs downhill from the gas if there is one, and otherwise the lowest, preferring those without side reactions. Each saddle has a negative curvature in DFT, and was followed down on both sides. A lower path, or another reaction altogether, may exist. Any barrier between the gas and the path's start wasn't searched for in DFT.", "zero_point_terms": "They are harmonic, from the vibrations of 11 atoms at and around the reacting bonds, with all the others held. Each is for r²SCAN+rVV10's own states, and needn't suit a method whose value is between others.", "warnings": "The optimiser's points go through the program's interface for dynamics, which can warn of a trajectory's energy whenever the search jumps to an unrelated structure. A real change of electronic state at a given structure shows against its single point, and is then listed as a doubt."}, "known_errors": ["This sort of step missed our check against measurements. Against 4 measured apparent activation energies, of silanes with silica's OH and of water with Al–CH₃, with zero-point terms added, r²SCAN+rVV10 was off by 0.27 eV on average (31% of their mean size), and too low in 2. On the same structures the error was 0.26 eV (30%) in HSE06-D3(BJ), 0.28 eV (33%) in rev-vdW-DF2, 0.48 eV (56%) in RPBE. Of 5 differences over 0.3 eV between those cases, r²SCAN+rVV10 had the right sign in 3, and was off by 0.45 eV (55%) on average. One reference was measured in supercritical CO₂, and one is our slope through two measured rates. No barrier of a metal precursor, or on a nitride, was checked. As a rough test of energies, one molecule's ligand exchanges in r²SCAN+rVV10 released this share of a whole cycle's measured heat, which includes the film's condensation: 72% for Al₂O₃.", "In 97 random steps of this kind, searched with one potential, a second search with twice the tries found a path more than 0.1 eV lower, or one with no barrier, in 16, where barriers averaged 0.9 eV. Three slower ones hadn't ended, and neither search can find a mechanism that wasn't among its routes.", "On our structures, mostly of non-metals, VASP's single points repeated 133 of r²SCAN+rVV10's barriers to 0.008 eV on average (1% of their mean size), and 159 reaction energies to 0.012 eV (1%). A finer k-mesh moved such values by under 0.01 eV on average (under 1%), and by 0.17 eV at most.", "Energies are electronic ones, extrapolated to no smearing, with no zero-point, thermal or entropy terms and no spin–orbit coupling. They hold for this slab and coverage, and the slab's size wasn't varied for this case."], "reacting_bonds": {"site_and_mechanism": "at an OH bonded to one Ga, with that group's own hydrogen, from a start that also touches an OH bonded to one Ga", "bonds_to_form": ["H66–Cl98", "Hf97–O65"], "bonds_to_break": ["O65–H66"], "pairs_that_the_search_drew_together": ["Hf97–O61"], "bonds_free_to_break_or_stay": ["Hf97–Cl98"]}, "outcome": "One saddle was found on the path. The path's largest rise is from the path's start to the products apart.", "values": [{"quantity": "barrier"}, {"quantity": "saddle's energy from the gas"}, {"quantity": "reverse barrier"}, {"quantity": "largest rise", "definition": "Each method's own largest rise from one state to a later one, between the reactants and the products, among the states that it calculated. In r²SCAN+rVV10 it's from the path's start to the products apart.", "eV": {"r²SCAN+rVV10": 0.78, "HSE06-D3(BJ)": 0.77, "rev-vdW-DF2": 0.66, "RPBE": 0.57, "ωB97M-V": 0.79}, "agreement": "The slab's 4 methods with dispersion span 0.13 eV, or 17% of r²SCAN+rVV10's value.", "zero_point_term_to_add_eV": {"r²SCAN+rVV10": -0.14}}, {"quantity": "adsorption energy", "definition": "The energy of the path's start less that of the reactants apart. It's negative where the gas binds, before it reacts. Only places near the reacting sites were searched.", "eV": {"r²SCAN+rVV10": -1.73, "HSE06-D3(BJ)": -1.86, "rev-vdW-DF2": -1.46, "RPBE": -0.2, "ωB97M-V": -1.87}, "agreement": "The slab's 4 methods with dispersion agree on the sign, and span 0.41 eV, or 24% of r²SCAN+rVV10's value. RPBE, without dispersion, has the same sign as r²SCAN+rVV10.", "zero_point_term_to_add_eV": {"r²SCAN+rVV10": 0.06}}, {"quantity": "reaction energy", "definition": "The energy of the products apart less that of the reactants apart. It's negative where the step releases energy. The surface after was relaxed from this path's end, and may not be in its lowest form.", "eV": {"r²SCAN+rVV10": -0.95, "HSE06-D3(BJ)": -1.09, "rev-vdW-DF2": -0.81, "RPBE": -0.02, "ωB97M-V": -1.08}, "agreement": "The slab's 4 methods with dispersion agree on the sign, and span 0.28 eV, or 29% of r²SCAN+rVV10's value.", "zero_point_term_to_add_eV": {"r²SCAN+rVV10": -0.08}}, {"quantity": "reaction energy before anything leaves", "definition": "The energy of the path's end less that of the reactants apart.", "eV": {"r²SCAN+rVV10": -1.16, "HSE06-D3(BJ)": -1.29, "rev-vdW-DF2": -0.97, "RPBE": 0.27, "ωB97M-V": -1.27}, "agreement": "The slab's 4 methods with dispersion agree on the sign, and span 0.32 eV, or 28% of r²SCAN+rVV10's value. RPBE, without dispersion, has the opposite sign to r²SCAN+rVV10.", "zero_point_term_to_add_eV": {"r²SCAN+rVV10": -0.03}}, {"quantity": "desorption energy of what leaves", "definition": "The energy of the products apart less that of the path's end. It includes the surface's relaxation afterwards, and no barrier to it was searched for.", "eV": {"r²SCAN+rVV10": 0.22, "HSE06-D3(BJ)": 0.2, "rev-vdW-DF2": 0.17, "RPBE": -0.29, "ωB97M-V": 0.19}, "agreement": "The slab's 4 methods with dispersion agree on the sign, and span 0.05 eV, or 23% of r²SCAN+rVV10's value. RPBE, without dispersion, has the opposite sign to r²SCAN+rVV10.", "zero_point_term_to_add_eV": {"r²SCAN+rVV10": -0.05}}], "notes": ["A separate search over sites and conformers found no product of this equation alone that lies more than 0.05 eV below this path's."], "states": {"about": "All of these are r²SCAN+rVV10's, unless a key names another method. An atom's number is its place in the cell, and a bonded neighbour is any atom within about 1.3 times the sum of the covalent radii, which at a saddle can be a mere contact. Energies count from the surface before the step, with any arriving gas far away. An imaginary wavenumber is from DFT's curvature along a direction that the optimiser's model gave, so its size is a lower limit. Stiff vibrations are the harmonic ones above 1300 cm⁻¹, of the atoms around the reacting bonds alone. A slab's gap and edges are those of the whole thin slab at its k-points, surface states and underside included, so they aren't the material's own. Those points omit Γ, so they can overstate even the slab's gap, and serve only to compare states. Where a molecule has no bound empty level, its LUMO is a state of its box. The dipole is the whole cell's, and is positive where its positive end is on top.", "in_order": [{"state": "the surface before the step", "is": "a minimum", "lengths_Å": {"O65–H66": 0.96}, "stiff_vibrations_per_cm": [3812, 3814], "bonded_neighbours_Å": {"O61": "H62 0.96, Ga49 1.81", "O65": "H66 0.96, Ga51 1.81", "H66": "O65 0.96"}, "bader_charges_e": {"O61": -1.22, "O65": -1.22, "H66": 0.57}, "gap_eV": {"r²SCAN+rVV10": 2.64, "HSE06-D3(BJ)": 3.11}, "band_edges_from_the_vacuum_eV": {"r²SCAN+rVV10": {"highest_filled": -5.56, "lowest_empty": -2.92}, "HSE06-D3(BJ)": {"highest_filled": -5.82, "lowest_empty": -2.71}}, "dipole_e_Å": 0.0}, {"state": "the arriving gas", "is": "a molecule of HfCl₄", "lengths_Å": {"Hf97–Cl98": 2.3}, "bonded_neighbours_Å": {"Cl98": "Hf97 2.30"}, "bader_charges_e": {"Hf97": 2.39, "Cl98": -0.6}, "homo_lumo_gap_eV": {"r²SCAN+rVV10": 5.88, "HSE06-D3(BJ)": 6.82}}, {"state": "the path's start", "is": "a minimum", "energy_eV": -1.73, "lengths_Å": {"H66–Cl98": 2.33, "Hf97–O65": 2.2, "O65–H66": 0.97, "Hf97–O61": 2.29, "Hf97–Cl98": 2.5}, "stiff_vibrations_per_cm": [3645, 3713], "bonded_neighbours_Å": {"O61": "H62 0.97, Ga49 1.89, Hf97 2.29", "O65": "H66 0.97, Ga51 1.90, Hf97 2.20", "H66": "O65 0.97", "Cl98": "Hf97 2.50"}, "bader_charges_e": {"O61": -1.28, "O65": -1.28, "H66": 0.6, "Hf97": 2.55, "Cl98": -0.7, "sum over the atoms from the gas": -0.11}, "gap_eV": {"r²SCAN+rVV10": 2.59, "HSE06-D3(BJ)": 3.06}, "dipole_e_Å": -0.84}, {"state": "the saddle", "is": "a saddle", "energy_eV": -1.14, "lengths_Å": {"H66–Cl98": 1.43, "Hf97–O65": 1.98, "O65–H66": 1.4, "Hf97–O61": 2.23, "Hf97–Cl98": 3.42}, "angles_deg": {"O65–H66–Cl98": 164, "Hf97–Cl98–H66": 43, "H66–O65–Hf97": 98, "Cl98–Hf97–O65": 55}, "imaginary_wavenumber_per_cm": 176, "stiff_vibrations_per_cm": [3766], "bonded_neighbours_Å": {"O61": "H62 0.97, Ga49 1.89, Hf97 2.23", "O65": "Ga51 1.86, Hf97 1.98", "H66": "Cl98 1.43", "Cl98": "H66 1.43"}, "bader_charges_e": {"O61": -1.28, "O65": -1.27, "H66": 0.47, "Hf97": 2.54, "Cl98": -0.56}, "gap_eV": {"r²SCAN+rVV10": 2.58, "HSE06-D3(BJ)": 3.06}, "dipole_e_Å": -0.67}, {"state": "the path's end", "is": "a minimum", "energy_eV": -1.16, "lengths_Å": {"H66–Cl98": 1.31, "Hf97–O65": 1.94, "O65–H66": 1.91, "Hf97–O61": 2.22, "Hf97–Cl98": 3.73}, "stiff_vibrations_per_cm": [2529, 3770], "bonded_neighbours_Å": {"O61": "H62 0.96, Ga49 1.88, Hf97 2.22", "O65": "Ga51 1.85, Hf97 1.94", "H66": "Cl98 1.31", "Cl98": "H66 1.31"}, "bader_charges_e": {"O61": -1.29, "O65": -1.27, "H66": 0.36, "Hf97": 2.53, "Cl98": -0.39}, "gap_eV": {"r²SCAN+rVV10": 2.57, "HSE06-D3(BJ)": 3.05}, "dipole_e_Å": -0.66}, {"state": "the surface after the step", "is": "a minimum", "lengths_Å": {"Hf97–O65": 1.89, "Hf97–O61": 2.25}, "stiff_vibrations_per_cm": [3759], "bonded_neighbours_Å": {"O61": "H62 0.97, Ga49 1.88, Hf97 2.25", "O65": "Ga51 1.82, Hf97 1.89"}, "bader_charges_e": {"O61": -1.28, "O65": -1.25, "Hf97": 2.52}, "gap_eV": {"r²SCAN+rVV10": 2.62, "HSE06-D3(BJ)": 3.1}, "band_edges_from_the_vacuum_eV": {"r²SCAN+rVV10": {"highest_filled": -6.36, "lowest_empty": -3.74}, "HSE06-D3(BJ)": {"highest_filled": -6.63, "lowest_empty": -3.53}}, "dipole_e_Å": -0.6}, {"state": "the leaving gas", "is": "a molecule of HCl", "lengths_Å": {"H66–Cl98": 1.28}, "stiff_vibrations_per_cm": [2974], "bonded_neighbours_Å": {"H66": "Cl98 1.28", "Cl98": "H66 1.28"}, "bader_charges_e": {"H66": 0.29, "Cl98": -0.29}, "homo_lumo_gap_eV": {"r²SCAN+rVV10": 7.77, "HSE06-D3(BJ)": 8.29}}]}, "structures": {"about": "Positions in Å of the reacting groups and the atoms that hold them, with the vacuum along +z. The slab is periodic in its plane, so two bonded atoms may be printed a cell apart. The minima and saddles are r²SCAN+rVV10's."}, "run_times": ["search for the step's paths with the learned potential PET-MAD and D3(BJ) (101 atoms): 4,688 s on 16 vCPUs (AMD EPYC).", "first guesses at the step's saddles with the learned potential PET-MAD and D3(BJ) (101 atoms): 354 s on 16 vCPUs (AMD EPYC).", "searches for saddles and their ends with a learned potential, and not DFT, 3 runs (101 atoms): 23 to 170 s each on one shared H100.", "turning groups about their bonds, with no energies: 3 s on 4 vCPUs (Intel Xeon).", "relaxations with a learned potential, and not DFT, 2 runs (99 to 101 atoms): 28 to 46 s each on one shared H100.", "checks of the proposed structures with the learned potential PET-MAD and D3(BJ), 2 runs (101 atoms): 75 to 921 s each on 8 vCPUs (AMD EPYC).", "r²SCAN+rVV10 relaxation in our DFT code, with the learned potential PET-MAD choosing the steps, 10 runs (96 to 101 atoms): 53 to 272 s each on 16 vCPUs (AMD EPYC, Intel Xeon).", "r²SCAN+rVV10 single point in our DFT code, with a search for lower electronic states, 13 runs (96 to 101 atoms): 147 to 330 s each on 16 vCPUs (AMD EPYC).", "r²SCAN+rVV10 relaxation of a molecule in our DFT code, with the learned potential PET-MAD choosing the steps, 2 runs (2 to 5 atoms): 16 to 17 s each on 8 vCPUs (AMD EPYC, Intel Xeon).", "r²SCAN+rVV10 single point of a molecule in our DFT code, with a search for lower electronic states, 2 runs (2 to 5 atoms): 31 to 35 s each on 8 vCPUs (AMD EPYC, Intel Xeon).", "r²SCAN+rVV10 search for saddles and their ends in our DFT code, with the learned potential PET-MAD choosing the steps (101 atoms): 1,726 s on 16 vCPUs (AMD EPYC).", "search for the lowest product with the learned potential PET-MAD and D3(BJ) (101 atoms): 261 s on 16 vCPUs (Intel Xeon).", "rev-vdW-DF2 single point of a molecule in our DFT code, with a search for lower electronic states, 2 runs (2 to 5 atoms): 19 to 22 s each on 8 vCPUs (AMD EPYC).", "RPBE single point of a molecule in our DFT code, with a search for lower electronic states, 2 runs (2 to 5 atoms): 8 to 10 s each on 8 vCPUs (AMD EPYC).", "HSE06-D3(BJ) single point of a molecule in our DFT code, with a search for lower electronic states, 2 runs (2 to 5 atoms): 17 to 24 s each on 8 vCPUs (AMD EPYC).", "ωB97M-V single point of a molecule in our DFT code, with a search for lower electronic states, 2 runs (2 to 5 atoms): 49 to 78 s each on 8 vCPUs (AMD EPYC, Intel Xeon).", "rev-vdW-DF2 single point in our DFT code, with a search for lower electronic states (96 atoms): 128 s on 16 vCPUs (AMD EPYC).", "RPBE single point in our DFT code, with a search for lower electronic states (96 atoms): 107 s on 16 vCPUs (AMD EPYC).", "HSE06-D3(BJ) single point in our DFT code, with a search for lower electronic states (96 atoms): 29 s on one H200.", "ωB97M-V single point in our DFT code, with a search for lower electronic states (96 atoms): 72 s on one H200.", "rev-vdW-DF2 single points on 4 structures in our DFT code, with a search for lower electronic states (101 atoms): 790 s on 16 vCPUs (AMD EPYC).", "RPBE single points on 4 structures in our DFT code, with a search for lower electronic states (101 atoms): 893 s on 16 vCPUs (Intel Xeon).", "HSE06-D3(BJ) single points on 4 structures in our DFT code, with a search for lower electronic states (101 atoms): 113 s on one H200.", "ωB97M-V single points on 4 structures in our DFT code, with a search for lower electronic states (101 atoms): 339 s on one H200.", "r²SCAN+rVV10 force constants by finite differences in our DFT code, 5 runs (96 to 101 atoms): 907 to 2,254 s each on 16 vCPUs (AMD EPYC, Intel Xeon).", "r²SCAN+rVV10 force constants by finite differences in our DFT code, 2 runs (2 to 5 atoms): 35 to 82 s each on 8 vCPUs (AMD EPYC)."]}